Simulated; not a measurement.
{"formula": "PtIn6Ge2", "space_group": "P-62m", "property": "electric field gradients and quadrupole couplings", "method": {"name": "r²SCAN", "program": "dft", "known_error": "These runs use's own PAW data, which differ from the ground state's."}, "notes": ["The gradients are for atoms at rest. Vzz is the tensor's principal value of largest size. A coupling is the size of eQVzz/h, for the isotope's tabulated quadrupole moment Q (Stone, IAEA, INDC(NDS)-0833, 2021). A site's number counts its element's sites in the structure's order.", "Spin–orbit coupling is left out, which can move the gradients at and beside Pt and In. In our tests it moved some heavy elements' by next to nothing, and Bi's in Bi₂Se₃ by over half.", "We haven't compared a gradient at Pt with measurement, so the known error doesn't cover it."], "caution": "Some of these results are doubtful; see the notes after them.", "values": {"sites": {"Pt": {"Vzz_1e21_V_per_m2": 6.27, "asymmetry": 0.0, "Vzz_axis": "along c"}, "In1": {"Vzz_1e21_V_per_m2": -10.4, "asymmetry": 0.25, "isotope": "115In", "quadrupole_coupling_size_MHz": 195, "highest_NQR_line_MHz": 32.3}, "In2": {"Vzz_1e21_V_per_m2": 3.78, "asymmetry": 0.47, "isotope": "115In", "quadrupole_coupling_size_MHz": 70.6, "highest_NQR_line_MHz": 11.5}, "Ge": {"Vzz_1e21_V_per_m2": 2.76, "asymmetry": 0.0, "isotope": "73Ge", "quadrupole_coupling_size_MHz": 13.1, "highest_NQR_line_MHz": 2.18}}}, "structure": {"cell": {"a": 7.44, "c": 4.243}, "sites": [["Pt", "1a", 0, 0, 0], ["In", "3f", 0.3864, 0, 0], ["In", "3g", 0.7463, 0, 0.5], ["Ge", "2d", "1/3", "2/3", 0.5]], "relaxed_in": "r²SCAN", "starting_structure": "a calculated one from the Alexandria database"}, "ground_state": {"method": "r²SCAN", "program": "dft", "energy_above_hull_meV_per_atom": 107, "magnetic_order": "none"}, "notes_on_the_results": {"notes": ["At Pt, a coarser mesh of k-points changes the gradient by 7%.", "By Löwdin's projections in the DFT code, Pt's d orbitals hold 9.07 electrons, and dxy + dx²−y² − (dxz + dyz)/2 − dz² is +0.02, with z along the axis of Vzz. These counts move charge from anions to cations, so they compare only between sites with like neighbours, and to about 0.03 electron. A positive imbalance makes Vzz more positive, but uneven p orbitals, which aren't counted, often outweigh it.", "The gradient at Pt is what is left of large parts that cancel.", "At In1, In2 and Ge, a coarser mesh of k-points may change the gradient by up to a quarter, or by 0.04 × 10²¹ V/m² where it is small."]}, "run_times": {"this_property": ["r²SCAN single point with electric field gradients (9 atoms, 2,299 k-points): 1.7 min on 4 vCPUs (Intel Xeon).", "r²SCAN single point with electric field gradients on a coarser k-mesh as a check (9 atoms, 1,215 k-points): 34 s on 4 vCPUs (Intel Xeon).", "r²SCAN single point (9 atoms, 588 k-points): 21 s on 4 vCPUs (AMD EPYC).", "Together these used 10 vCPU-minutes."]}}